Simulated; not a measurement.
{"formula": "Ce2Te5", "space_group": "Cmcm", "property": "electric field gradients and quadrupole couplings", "method": {"name": "r²SCAN+rVV10", "program": "dft", "known_error": "These runs use the DFT code's usual PAW data, as the ground state did."}, "notes": ["The gradients are for atoms at rest. Vzz is the tensor's principal value of largest size. A site's number counts its element's sites in the structure's order.", "Spin–orbit coupling is left out, which can move the gradients at and beside Ce and Te. In our tests it moved some heavy elements' by next to nothing, and Bi's in Bi₂Se₃ by over half.", "The gradients are those of the magnetic state, whose order, uneven filling of the orbitals or slight distortion can give a site a gradient or an asymmetry that the structure's symmetry forbids. Where it makes a site's atoms differ, the largest is given.", "The remaining notes are on the crystal's structure and ground state.", "r²SCAN leaves the 4f electron of trivalent Ce at the Fermi level, which can make an insulator a metal. A partly filled 4f shell has several states in r²SCAN, and a calculation can end in one that is up to 0.1 eV per atom above the lowest.", "r²SCAN+rVV10 can give a metal moments that are too large, or that the real one lacks, and can choose the wrong order."], "caution": "The crystal's structure or ground state is in some doubt; see the notes after the results.", "structure": {"cell": {"a": 4.444, "b": 44.371, "c": 4.444}, "sites": [["Ce", "4c", 0, 0.0986, 0.25], ["Ce", "4c", 0, 0.3073, 0.25], ["Te", "4c", 0, 0.1737, 0.25], ["Te", "4c", 0, 0.3806, 0.25], ["Te", "4c", 0, 0.542, 0.25], ["Te", "4c", 0, 0.75, 0.25], ["Te", "4c", 0, 0.9581, 0.25]], "relaxed_in": "r²SCAN+rVV10", "starting_structure": "a calculated one from the Materials Project"}, "values": {"sites": {"Ce1": {"Vzz_1e21_V_per_m2": null}, "Ce2": {"Vzz_1e21_V_per_m2": null}, "Te1": {"Vzz_1e21_V_per_m2": -6.15, "asymmetry": 0.11, "Vzz_axis": "along b (towards a neighbouring Ce)"}, "Te2": {"Vzz_1e21_V_per_m2": -5.3, "asymmetry": 0.12, "Vzz_axis": "along b (towards a neighbouring Ce)"}, "Te3": {"Vzz_1e21_V_per_m2": -60.0, "asymmetry": 0.14, "Vzz_axis": "along b"}, "Te4": {"Vzz_1e21_V_per_m2": -35.9, "asymmetry": 0.01, "Vzz_axis": "along b"}, "Te5": {"Vzz_1e21_V_per_m2": -59.5, "asymmetry": 0.14, "Vzz_axis": "along b"}}}, "ground_state": {"method": "r²SCAN+rVV10", "program": "dft", "energy_above_hull_meV_per_atom": 2, "magnetic_order": "ferromagnetic", "kind_of_order_is_decided_in_this_method": false}, "notes_on_the_results": {"notes": ["In 10²¹ V/m², Vzz comes out as −0.38 (asymmetry 0.34) at Ce1 and −1.56 (asymmetry 0.44) at Ce2. That isn't given as a value, since the f shell may be partly filled, and this calculation can't be relied on for which of its orbitals are filled.", "The remaining notes are on the crystal's structure and ground state.", "The magnetic order is undecided, since the lowest states are too close to rank with confidence."]}, "run_times": {"this_property": ["r²SCAN+rVV10 single point with electric field gradients (28 atoms, 112 k-points, spin-polarised): 15 min on 16 vCPUs (Intel Xeon).", "r²SCAN+rVV10 single point with electric field gradients on a coarser k-mesh as a check (28 atoms, 64 k-points, spin-polarised): 3.9 min on 16 vCPUs (Intel Xeon).", "Together these used 4.9 vCPU-hours."]}}